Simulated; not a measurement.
{"material": "VPd₃ on BAs(001)", "family": "metallic compounds on III–V and II–VI semiconductors", "design": {"semiconductor": "BAs", "face": "(001)", "contact": "VPd3"}, "name": "VPd₃ on BAs(001)", "semiconductor": "BAs", "semiconductor_face": "(001)", "contact": "VPd3", "contact_structure": "relaxed from COD 2311010", "contact_space_group": "I4/mmm", "spin": "none, so any magnetic order is left out", "terminating_element": null, "segregated_element": null, "method": "Periodic cells of alternating semiconductor and contact, each with two interfaces and its own orientation of the contact, which takes the strain. The learned potential PET-MAD chose each cell's endings and arrangement. Our DFT code then relaxed all but the semiconductor's middle in r²SCAN (PAW, 480 eV). A barrier joins r²SCAN's Fermi level to the bulk's HSE06 band edges through the electrostatic potential in that middle, with spin–orbit coupling in the valence edge. It and the interface energy are means of the cell's two interfaces. The interface energy is against the bulk semiconductor and the strained contact, whose strain energy is the learned potential's, at the chemical potentials given, and against the pure element for any added atoms. A relaxation has settled once its forces are under 0.12 eV/Å and the next step promises under 0.03 eV, or once they are under 0.35 eV/Å and two steps have gained under 0.03 eV.", "check_against_measurements": {"summary": "This method failed its comparison with measurements on such contacts. Against 47 published barriers of cleanly laid contacts on III–V crystals, nearly all pure metals and two on an antimony-covered face, it was 0.30 eV off (root mean square), and 0.19 eV too low on average. The difference between two contacts on one crystal was 0.22 eV off, which is worse than the 0.17 eV of predicting none, though the difference between two semiconductors under one metal did beat that. These compounds, the ordered alloys and interface energies are unchecked. So these values are this method's, and aren't known to be a real contact's.", "properties": {}}, "notes": ["arsenic's chemical potential is against its layers as r²SCAN relaxed them, which lie much further apart than in grey arsenic", "every interface is clean and at 0 K; the search lets the outer 3 to 4 Å of each crystal mix, which for a reactive metal can take up most or all of the contact, as that may be only 11 Å thick", "the search is short and can miss the lowest arrangement, and the barriers have no image lowering or band bending", "the k-mesh is shifted to leave out the zone's centre, so states at a band's very edge aren't sampled; a negative barrier means that the Fermi level lies in the band, and its size is rough", "VASP supplied the band edges' small steps from the k-mesh to the true extrema, and the spin–orbit shift"], "caution": "Some of these results are doubtful; see the notes after them.", "electron_barrier_eV": 1.43, "hole_barrier_eV": 0.33, "hse06_band_gap_eV": 1.76, "interface_energy_J_per_m2": 0.84, "values_are": "means over the cells", "cells_without_a_result": 0, "barrier_standard_error_eV": 0.1, "barrier_standard_error_is": "from the 0.14 eV by which such a contact's cells usually scatter", "chemical_potentials_against_the_elements_eV": {"B": -0.1, "As": -0.1, "V": -0.49, "Pd": -0.16}, "cells": [{"contact_face": "(001)", "contact_strains_percent": [-1.5, -1.5], "area_angstrom2": 57.3, "formula": "As45B40Pd44V12", "electron_barrier_eV": 1.49, "hole_barrier_eV": 0.27, "interface_energy_J_per_m2": 0.82, "k_mesh": [4, 4, 1], "largest_force_eV_per_angstrom": 0.09, "relaxation_settled": true, "thickest_mixed_layer_angstrom": 0.0, "contact_atoms": 56, "contact_atoms_over_3.6_angstrom_from_the_semiconductors": 40, "structure_from_the_learned_potential": {"lattice_angstrom": [[3.384, 6.769, 0.0], [-6.769, 3.384, 0.0], [-0.704, 4.171, 35.266]], "species": ["Pd", "Pd", "V", "V", "V", "Pd", "V", "Pd", "Pd", "Pd", "Pd", "Pd", "Pd", "Pd", "Pd", "Pd", "As", "As", "As", "As", "As", "B", "B", "B", "B", "B", "As", "As", "As", "As", "As", "B", "B", "B", "B", "B", "As", "As", "As", "As", "As", "B", "B", "B", "B", "B", "As", "As", "As", "As", "As", "B", "B", "B", "B", "B", "As", "As", "As", "As", "As", "B", "B", "B", "B", "B", "As", "As", "As", "As", "As", "B", "B", "B", "B", "B", "As", "As", "As", "As", "As", "B", "B", "B", "B", "B", "As", "As", "As", "As", "As", "B", "B", "B", "B", "B", "As", "As", "As", "As", "As", "Pd", "Pd", "Pd", "Pd", "Pd", "Pd", "Pd", "Pd", "Pd", "Pd", "V", "V", "V", "V", "Pd", "Pd", "Pd", "Pd", "Pd", "Pd", "Pd", "Pd", "Pd", "Pd", "V", "Pd", "V", "Pd", "V", "Pd", "V", "Pd", "Pd", "Pd", "Pd", "Pd", "Pd", "Pd", "Pd", "Pd"], "cartesian_positions_angstrom": [[-2.516, 3.546, -13.118], [-0.886, 6.903, -13.109], [-5.102, 2.684, -13.135], [-0.019, 4.417, -13.099], [-3.4, 6.062, -13.093], [0.773, 1.732, -13.061], [-1.707, 1.002, -13.099], [2.548, 5.365, -13.044], [1.688, 3.531, -11.271], [-3.406, 1.828, -11.25], [-4.249, 4.382, -11.24], [-2.544, 7.752, -11.207], [-0.868, 2.706, -11.192], [-1.734, 5.238, -11.144], [0.794, 6.06, -11.128], [-0.023, 0.17, -10.775], [-3.37, 8.564, -9.038], [0.004, 4.74, -9.039], [-0.019, 1.858, -8.951], [-3.381, 4.662, -8.914], [-3.382, 2.123, -8.863], [1.702, 5.037, -7.848], [-1.657, 5.002, -7.788], [-1.72, 8.526, -7.782], [-5.078, 5.066, -7.76], [-1.693, 1.751, -7.727], [-1.68, 6.766, -6.662], [1.667, 6.758, -6.639], [-5.031, 6.769, -6.593], [-5.128, 3.396, -6.536], [-1.667, 3.393, -6.496], [-0.009, 6.765, -5.418], [-3.398, 3.393, -5.36], [-3.355, 6.766, -5.404], [-6.812, 3.384, -5.376], [0.038, 3.387, -5.361], [-3.388, 1.684, -4.196], [-3.382, 5.088, -4.184], [-3.385, 8.455, -4.194], [-0.002, 1.691, -4.181], [0.007, 5.087, -4.19], [1.692, 5.077, -2.992], [-1.692, 1.692, -2.992], [-1.692, 5.077, -2.992], [-1.692, 8.461, -2.992], [-5.077, 5.077, -2.992], [1.692, 6.769, -1.795], [-1.692, 3.384, -1.795], [-1.692, 6.769, -1.795], [-5.077, 3.384, -1.795], [1.692, 3.384, -1.795], [-3.384, 6.769, -0.598], [-6.769, 3.384, -0.598], [0.0, 3.384, -0.598], [0.0, 6.769, -0.598], [-3.384, 3.384, -0.598], [-3.384, 8.461, 0.598], [0.0, 1.692, 0.598], [0.0, 5.077, 0.598], [-3.384, 1.692, 0.598], [-3.384, 5.077, 0.598], [-1.692, 5.077, 1.795], [-1.692, 8.461, 1.795], [-5.077, 5.077, 1.795], [1.692, 5.077, 1.795], [-1.692, 1.692, 1.795], [-1.692, 6.769, 2.992], [-5.077, 3.384, 2.992], [-5.077, 6.769, 2.992], [1.692, 6.769, 2.992], [-1.692, 3.384, 2.992], [-0.002, 3.388, 4.19], [-0.0, 6.764, 4.187], [-3.385, 3.375, 4.187], [-3.386, 6.766, 4.184], [-3.385, 10.161, 4.187], [-0.007, 5.078, 5.392], [-3.374, 1.681, 5.386], [-3.375, 5.071, 5.376], [-3.388, 8.464, 5.372], [-0.012, 1.701, 5.392], [-5.069, 5.09, 6.553], [-1.693, 8.42, 6.554], [1.692, 5.119, 6.572], [-1.699, 5.046, 6.6], [-1.698, 1.7, 6.618], [-5.073, 3.359, 7.688], [1.705, 3.433, 7.732], [-1.701, 6.723, 7.787], [1.68, 6.793, 7.835], [-1.702, 3.374, 7.858], [-6.71, 3.384, 8.922], [-3.4, 6.766, 8.964], [0.063, 3.411, 8.973], [-3.467, 3.348, 8.982], [-0.046, 6.756, 9.033], [0.421, 1.691, 10.059], [-3.802, 5.068, 10.125], [-3.213, 8.483, 10.151], [-0.341, 8.45, 10.222], [0.104, 5.064, 10.221], [1.843, 5.171, 11.972], [0.949, 7.746, 12.325], [-3.248, 3.513, 12.338], [-2.4, 9.412, 12.398], [-0.733, 4.317, 12.4], [0.097, 1.79, 12.443], [-4.117, 6.023, 12.439], [-1.578, 6.855, 12.47], [0.254, 5.989, 14.239], [-3.374, 7.77, 14.261], [-2.433, 5.172, 14.292], [2.661, 6.864, 14.301], [-0.693, 8.558, 14.294], [0.959, 3.488, 14.33], [-1.589, 2.663, 14.304], [-4.949, 4.287, 14.316], [0.121, 1.791, 16.262], [-2.419, 9.393, 16.283], [-3.262, 3.481, 16.296], [0.967, 7.71, 16.258], [1.813, 5.176, 16.31], [-4.106, 6.023, 16.254], [-1.566, 6.867, 16.203], [-0.721, 4.343, 16.27], [0.119, 6.029, 18.234], [2.648, 6.886, 18.24], [-3.256, 7.708, 18.229], [-0.712, 8.534, 18.231], [-1.572, 2.628, 18.234], [0.975, 3.466, 18.231], [-4.955, 4.329, 18.233], [-2.419, 5.198, 18.222], [0.969, 7.715, 20.261], [1.813, 5.176, 20.196], [-2.414, 9.404, 20.167], [-1.556, 6.862, 20.195], [-0.724, 4.324, 20.152], [0.109, 1.792, 20.205], [-4.108, 6.017, 20.202], [-3.259, 3.48, 20.187]]}, "structure_relaxed_in_r2scan": {"lattice_angstrom": [[3.384, 6.769, 0.0], [-6.769, 3.384, 0.0], [-0.711, 4.166, 35.274]], "species": ["Pd", "Pd", "V", "V", "V", "Pd", "V", "Pd", "Pd", "Pd", "Pd", "Pd", "Pd", "Pd", "Pd", "Pd", "As", "As", "As", "As", "As", "B", "B", "B", "B", "B", "As", "As", "As", "As", "As", "B", "B", "B", "B", "B", "As", "As", "As", "As", "As", "B", "B", "B", "B", "B", "As", "As", "As", "As", "As", "B", "B", "B", "B", "B", "As", "As", "As", "As", "As", "B", "B", "B", "B", "B", "As", "As", "As", "As", "As", "B", "B", "B", "B", "B", "As", "As", "As", "As", "As", "B", "B", "B", "B", "B", "As", "As", "As", "As", "As", "B", "B", "B", "B", "B", "As", "As", "As", "As", "As", "Pd", "Pd", "Pd", "Pd", "Pd", "Pd", "Pd", "Pd", "Pd", "Pd", "V", "V", "V", "V", "Pd", "Pd", "Pd", "Pd", "Pd", "Pd", "Pd", "Pd", "Pd", "Pd", "V", "Pd", "V", "Pd", "V", "Pd", "V", "Pd", "Pd", "Pd", "Pd", "Pd", "Pd", "Pd", "Pd", "Pd"], "cartesian_positions_angstrom": [[-2.476, 3.572, -13.11], [-0.917, 6.89, -13.1], [-5.048, 2.669, -13.177], [0.009, 4.396, -13.115], [-3.41, 6.086, -13.077], [0.739, 1.718, -13.034], [-1.737, 1.042, -13.09], [2.593, 5.41, -13.025], [1.717, 3.53, -11.252], [-3.375, 1.834, -11.277], [-4.268, 4.363, -11.246], [-2.519, 7.789, -11.182], [-0.844, 2.75, -11.114], [-1.778, 5.272, -11.126], [0.764, 6.045, -11.168], [-0.054, 0.169, -10.753], [-3.385, 8.559, -9.034], [-0.001, 4.807, -9.064], [-0.02, 1.809, -8.929], [-3.386, 4.66, -8.922], [-3.378, 2.091, -8.882], [1.688, 5.032, -7.847], [-1.662, 5.0, -7.798], [-1.719, 8.518, -7.786], [-5.077, 5.062, -7.763], [-1.694, 1.743, -7.726], [-1.685, 6.761, -6.652], [1.662, 6.758, -6.624], [-5.035, 6.761, -6.588], [-5.127, 3.393, -6.534], [-1.663, 3.388, -6.5], [-0.014, 6.763, -5.412], [-3.395, 3.39, -5.36], [-3.357, 6.762, -5.401], [-6.813, 3.383, -5.373], [0.038, 3.386, -5.361], [-3.39, 1.684, -4.193], [-3.382, 5.082, -4.183], [-3.385, 8.455, -4.192], [-0.003, 1.691, -4.179], [0.007, 5.083, -4.188], [1.692, 5.077, -2.992], [-1.692, 1.692, -2.992], [-1.692, 5.077, -2.992], [-1.692, 8.461, -2.992], [-5.077, 5.077, -2.992], [1.692, 6.769, -1.795], [-1.692, 3.384, -1.795], [-1.692, 6.769, -1.795], [-5.077, 3.384, -1.795], [1.692, 3.384, -1.795], [-3.384, 6.769, -0.598], [-6.769, 3.384, -0.598], [0.0, 3.384, -0.598], [0.0, 6.769, -0.598], [-3.384, 3.384, -0.598], [-3.384, 8.461, 0.598], [0.0, 1.692, 0.598], [0.0, 5.077, 0.598], [-3.384, 1.692, 0.598], [-3.384, 5.077, 0.598], [-1.692, 5.077, 1.795], [-1.692, 8.461, 1.795], [-5.077, 5.077, 1.795], [1.692, 5.077, 1.795], [-1.692, 1.692, 1.795], [-1.692, 6.769, 2.992], [-5.077, 3.384, 2.992], [-5.077, 6.769, 2.992], [1.692, 6.769, 2.992], [-1.692, 3.384, 2.992], [-0.002, 3.387, 4.189], [-0.0, 6.765, 4.187], [-3.385, 3.378, 4.186], [-3.386, 6.767, 4.183], [-3.384, 10.159, 4.186], [-0.007, 5.076, 5.39], [-3.38, 1.682, 5.384], [-3.38, 5.071, 5.376], [-3.388, 8.464, 5.371], [-0.008, 1.699, 5.39], [-5.07, 5.085, 6.555], [-1.695, 8.421, 6.556], [1.693, 5.117, 6.568], [-1.702, 5.049, 6.596], [-1.699, 1.704, 6.607], [-5.076, 3.354, 7.694], [1.703, 3.43, 7.73], [-1.705, 6.726, 7.783], [1.682, 6.796, 7.817], [-1.704, 3.375, 7.845], [-6.719, 3.384, 8.923], [-3.4, 6.766, 8.967], [0.056, 3.407, 8.974], [-3.465, 3.351, 8.993], [-0.046, 6.77, 9.031], [0.394, 1.685, 10.077], [-3.805, 5.072, 10.127], [-3.266, 8.482, 10.136], [-0.272, 8.451, 10.248], [0.097, 5.075, 10.21], [1.838, 5.201, 11.944], [0.941, 7.778, 12.369], [-3.217, 3.557, 12.313], [-2.363, 9.399, 12.318], [-0.705, 4.304, 12.37], [0.108, 1.774, 12.467], [-4.128, 6.043, 12.444], [-1.576, 6.84, 12.445], [0.296, 5.945, 14.218], [-3.384, 7.813, 14.232], [-2.408, 5.188, 14.272], [2.697, 6.903, 14.287], [-0.712, 8.538, 14.308], [0.943, 3.445, 14.368], [-1.598, 2.704, 14.291], [-4.928, 4.246, 14.302], [0.123, 1.79, 16.26], [-2.414, 9.388, 16.297], [-3.257, 3.479, 16.304], [0.972, 7.706, 16.229], [1.823, 5.172, 16.313], [-4.097, 6.024, 16.227], [-1.56, 6.868, 16.186], [-0.717, 4.348, 16.282], [0.119, 6.027, 18.232], [2.634, 6.888, 18.243], [-3.252, 7.716, 18.235], [-0.692, 8.524, 18.233], [-1.568, 2.628, 18.24], [0.993, 3.46, 18.233], [-4.944, 4.326, 18.229], [-2.425, 5.205, 18.224], [0.972, 7.718, 20.291], [1.814, 5.18, 20.222], [-2.408, 9.405, 20.154], [-1.548, 6.861, 20.197], [-0.718, 4.327, 20.144], [0.106, 1.79, 20.202], [-4.105, 6.013, 20.217], [-3.252, 3.48, 20.212]]}}, {"contact_face": "(100)", "contact_strains_percent": [-1.5, -2.3], "area_angstrom2": 57.3, "formula": "As45B40Pd42V13", "electron_barrier_eV": 1.37, "hole_barrier_eV": 0.39, "interface_energy_J_per_m2": 0.85, "k_mesh": [4, 4, 1], "largest_force_eV_per_angstrom": 0.067, "relaxation_settled": true, "thickest_mixed_layer_angstrom": 0.0, "contact_atoms": 55, "contact_atoms_over_3.6_angstrom_from_the_semiconductors": 40, "structure_from_the_learned_potential": {"lattice_angstrom": [[3.384, 6.769, 0.0], [-6.769, 3.384, 0.0], [2.015, -2.021, 34.963]], "species": ["V", "Pd", "V", "Pd", "Pd", "Pd", "Pd", "Pd", "Pd", "Pd", "V", "Pd", "Pd", "Pd", "Pd", "As", "As", "As", "As", "As", "B", "B", "B", "B", "B", "As", "As", "As", "As", "As", "B", "B", "B", "B", "B", "As", "As", "As", "As", "As", "B", "B", "B", "B", "B", "As", "As", "As", "As", "As", "B", "B", "B", "B", "B", "As", "As", "As", "As", "As", "B", "B", "B", "B", "B", "As", "As", "As", "As", "As", "B", "B", "B", "B", "B", "As", "As", "As", "As", "As", "B", "B", "B", "B", "B", "As", "As", "As", "As", "As", "B", "B", "B", "B", "B", "As", "As", "As", "As", "As", "Pd", "Pd", "Pd", "Pd", "Pd", "Pd", "V", "V", "Pd", "V", "V", "Pd", "Pd", "Pd", "Pd", "Pd", "V", "V", "Pd", "Pd", "Pd", "Pd", "Pd", "Pd", "V", "V", "Pd", "Pd", "Pd", "Pd", "Pd", "Pd", "V", "V", "Pd", "Pd", "Pd", "Pd", "Pd", "Pd"], "cartesian_positions_angstrom": [[-2.029, 3.763, -12.94], [-2.89, 6.31, -12.992], [-0.347, 7.048, -12.97], [-4.486, 2.824, -12.983], [0.509, 4.593, -12.822], [1.386, 1.95, -12.731], [3.03, 5.474, -12.656], [-1.287, 1.312, -12.685], [-1.627, 7.98, -10.995], [-1.498, 5.31, -11.032], [-6.367, 3.61, -10.892], [0.918, 6.627, -10.724], [-0.132, 3.007, -10.713], [-3.656, 3.614, -10.628], [-4.076, 6.788, -10.558], [-3.382, 8.641, -9.028], [0.013, 4.902, -9.04], [-3.42, 5.175, -8.887], [0.026, 8.488, -9.077], [0.024, 1.521, -8.865], [1.697, 5.078, -7.809], [-1.672, 5.094, -7.792], [-1.671, 8.456, -7.812], [-5.079, 5.08, -7.685], [-1.696, 1.684, -7.78], [-1.678, 6.78, -6.597], [-5.071, 6.793, -6.564], [-1.696, 3.39, -6.596], [-5.054, 3.361, -6.563], [1.656, 6.761, -6.59], [-0.009, 6.771, -5.375], [-3.373, 3.38, -5.372], [-3.375, 6.775, -5.386], [-6.776, 3.374, -5.398], [-0.002, 3.397, -5.386], [-3.379, 1.692, -4.183], [-3.381, 5.08, -4.189], [-3.383, 8.462, -4.188], [-0.0, 1.691, -4.199], [-0.007, 5.081, -4.184], [1.692, 5.077, -2.992], [-1.692, 1.692, -2.992], [-1.692, 5.077, -2.992], [-1.692, 8.461, -2.992], [-5.077, 5.077, -2.992], [1.692, 6.769, -1.795], [-1.692, 3.384, -1.795], [-1.692, 6.769, -1.795], [-5.077, 3.384, -1.795], [1.692, 3.384, -1.795], [-3.384, 6.769, -0.598], [-6.769, 3.384, -0.598], [0.0, 3.384, -0.598], [0.0, 6.769, -0.598], [-3.384, 3.384, -0.598], [-3.384, 8.461, 0.598], [0.0, 1.692, 0.598], [0.0, 5.077, 0.598], [-3.384, 1.692, 0.598], [-3.384, 5.077, 0.598], [-1.692, 5.077, 1.795], [-1.692, 8.461, 1.795], [-5.077, 5.077, 1.795], [1.692, 5.077, 1.795], [-1.692, 1.692, 1.795], [-1.692, 6.769, 2.992], [-5.077, 3.384, 2.992], [-5.077, 6.769, 2.992], [1.692, 6.769, 2.992], [-1.692, 3.384, 2.992], [0.001, 3.39, 4.182], [-0.002, 6.773, 4.193], [-3.385, 3.384, 4.188], [-3.384, 6.762, 4.193], [-3.387, 10.144, 4.182], [-0.006, 5.083, 5.388], [-3.391, 1.702, 5.394], [-3.377, 5.066, 5.394], [-3.382, 8.453, 5.39], [0.0, 1.69, 5.357], [-1.677, 1.722, 6.553], [-5.093, 5.041, 6.553], [1.689, 5.074, 6.578], [-1.684, 5.08, 6.609], [-1.701, 8.455, 6.607], [1.703, 6.816, 7.727], [-5.092, 6.716, 7.726], [-1.673, 3.385, 7.803], [-5.098, 3.379, 7.804], [-1.694, 6.768, 7.833], [-3.454, 6.717, 8.956], [0.065, 6.814, 8.959], [-3.385, 3.382, 8.958], [3.336, 6.791, 8.994], [0.043, 3.352, 8.996], [-3.796, 8.426, 10.083], [0.41, 5.103, 10.087], [-3.352, 5.032, 10.176], [-3.418, 1.735, 10.178], [-0.004, 1.685, 10.308], [-4.998, 4.287, 12.019], [-1.769, 2.508, 12.024], [-0.134, 5.995, 12.293], [-3.248, 7.569, 12.295], [0.843, 3.444, 12.326], [2.546, 6.739, 12.323], [-2.487, 5.105, 12.418], [-0.895, 8.458, 12.423], [-3.386, 3.395, 14.091], [0.001, 1.706, 14.2], [1.69, 5.083, 14.214], [-4.247, 5.932, 14.238], [0.868, 7.626, 14.241], [-0.844, 4.192, 14.255], [-2.549, 9.374, 14.258], [-1.691, 6.783, 14.332], [-0.848, 8.467, 16.228], [-2.534, 5.098, 16.249], [2.554, 6.817, 16.238], [0.835, 3.359, 16.215], [-5.018, 4.223, 16.198], [-3.407, 7.646, 16.212], [-1.752, 2.573, 16.196], [0.021, 5.917, 16.211], [1.703, 5.103, 18.171], [-0.002, 1.686, 18.138], [-1.707, 6.769, 18.125], [-3.385, 3.415, 18.191], [0.843, 7.632, 18.17], [-0.822, 4.221, 18.167], [-2.533, 9.324, 18.182], [-4.263, 5.953, 18.19], [-2.57, 5.067, 20.117], [-0.843, 8.513, 20.246], [0.877, 3.409, 20.139], [2.554, 6.736, 20.098], [-3.284, 7.605, 20.188], [-5.049, 4.218, 20.197], [-0.065, 5.972, 20.095], [-1.7, 2.548, 20.115]]}, "structure_relaxed_in_r2scan": {"lattice_angstrom": [[3.384, 6.769, 0.0], [-6.769, 3.384, 0.0], [2.025, -2.017, 34.977]], "species": ["V", "Pd", "V", "Pd", "Pd", "Pd", "Pd", "Pd", "Pd", "Pd", "V", "Pd", "Pd", "Pd", "Pd", "As", "As", "As", "As", "As", "B", "B", "B", "B", "B", "As", "As", "As", "As", "As", "B", "B", "B", "B", "B", "As", "As", "As", "As", "As", "B", "B", "B", "B", "B", "As", "As", "As", "As", "As", "B", "B", "B", "B", "B", "As", "As", "As", "As", "As", "B", "B", "B", "B", "B", "As", "As", "As", "As", "As", "B", "B", "B", "B", "B", "As", "As", "As", "As", "As", "B", "B", "B", "B", "B", "As", "As", "As", "As", "As", "B", "B", "B", "B", "B", "As", "As", "As", "As", "As", "Pd", "Pd", "Pd", "Pd", "Pd", "Pd", "V", "V", "Pd", "V", "V", "Pd", "Pd", "Pd", "Pd", "Pd", "V", "V", "Pd", "Pd", "Pd", "Pd", "Pd", "Pd", "V", "V", "Pd", "Pd", "Pd", "Pd", "Pd", "Pd", "V", "V", "Pd", "Pd", "Pd", "Pd", "Pd", "Pd"], "cartesian_positions_angstrom": [[-2.052, 3.77, -12.95], [-2.905, 6.314, -12.999], [-0.346, 7.04, -12.968], [-4.468, 2.821, -12.979], [0.5, 4.58, -12.817], [1.374, 1.939, -12.73], [3.01, 5.493, -12.636], [-1.305, 1.322, -12.688], [-1.636, 7.991, -11.014], [-1.498, 5.307, -11.054], [-6.352, 3.63, -10.947], [0.94, 6.635, -10.721], [-0.153, 3.02, -10.71], [-3.679, 3.623, -10.616], [-4.039, 6.744, -10.544], [-3.384, 8.572, -9.025], [0.01, 4.916, -9.049], [-3.399, 5.177, -8.87], [0.018, 8.472, -9.086], [0.029, 1.544, -8.875], [1.691, 5.075, -7.811], [-1.656, 5.096, -7.789], [-1.668, 8.455, -7.819], [-5.076, 5.077, -7.687], [-1.699, 1.678, -7.79], [-1.67, 6.782, -6.588], [-5.073, 6.788, -6.559], [-1.696, 3.384, -6.596], [-5.059, 3.359, -6.562], [1.657, 6.759, -6.587], [-0.005, 6.774, -5.368], [-3.374, 3.378, -5.373], [-3.372, 6.774, -5.384], [-6.779, 3.374, -5.396], [-0.004, 3.395, -5.382], [-3.379, 1.692, -4.178], [-3.381, 5.078, -4.19], [-3.384, 8.461, -4.186], [-0.001, 1.69, -4.196], [-0.007, 5.08, -4.182], [1.692, 5.077, -2.992], [-1.692, 1.692, -2.992], [-1.692, 5.077, -2.992], [-1.692, 8.461, -2.992], [-5.077, 5.077, -2.992], [1.692, 6.769, -1.795], [-1.692, 3.384, -1.795], [-1.692, 6.769, -1.795], [-5.077, 3.384, -1.795], [1.692, 3.384, -1.795], [-3.384, 6.769, -0.598], [-6.769, 3.384, -0.598], [0.0, 3.384, -0.598], [0.0, 6.769, -0.598], [-3.384, 3.384, -0.598], [-3.384, 8.461, 0.598], [0.0, 1.692, 0.598], [0.0, 5.077, 0.598], [-3.384, 1.692, 0.598], [-3.384, 5.077, 0.598], [-1.692, 5.077, 1.795], [-1.692, 8.461, 1.795], [-5.077, 5.077, 1.795], [1.692, 5.077, 1.795], [-1.692, 1.692, 1.795], [-1.692, 6.769, 2.992], [-5.077, 3.384, 2.992], [-5.077, 6.769, 2.992], [1.692, 6.769, 2.992], [-1.692, 3.384, 2.992], [0.001, 3.392, 4.18], [-0.001, 6.775, 4.191], [-3.385, 3.384, 4.188], [-3.384, 6.762, 4.191], [-3.386, 10.146, 4.18], [-0.003, 5.084, 5.385], [-3.391, 1.701, 5.393], [-3.379, 5.067, 5.393], [-3.384, 8.453, 5.385], [-0.001, 1.692, 5.352], [-1.674, 1.723, 6.55], [-5.097, 5.045, 6.549], [1.69, 5.076, 6.569], [-1.682, 5.083, 6.605], [-1.705, 8.454, 6.603], [1.705, 6.814, 7.72], [-5.092, 6.723, 7.72], [-1.67, 3.389, 7.794], [-5.102, 3.379, 7.792], [-1.694, 6.769, 7.832], [-3.458, 6.719, 8.962], [0.071, 6.817, 8.963], [-3.387, 3.384, 8.949], [3.335, 6.789, 8.997], [0.046, 3.363, 8.999], [-3.785, 8.432, 10.101], [0.399, 5.104, 10.103], [-3.385, 5.031, 10.166], [-3.388, 1.737, 10.168], [-0.0, 1.691, 10.295], [-5.004, 4.293, 12.002], [-1.77, 2.491, 12.001], [-0.146, 6.0, 12.294], [-3.237, 7.553, 12.294], [0.831, 3.438, 12.356], [2.552, 6.73, 12.345], [-2.481, 5.079, 12.429], [-0.903, 8.473, 12.434], [-3.389, 3.386, 14.069], [0.004, 1.705, 14.208], [1.687, 5.081, 14.174], [-4.24, 5.919, 14.247], [0.875, 7.629, 14.249], [-0.868, 4.192, 14.266], [-2.537, 9.373, 14.27], [-1.689, 6.783, 14.313], [-0.85, 8.456, 16.244], [-2.535, 5.102, 16.272], [2.558, 6.83, 16.262], [0.828, 3.341, 16.21], [-4.999, 4.213, 16.203], [-3.415, 7.649, 16.204], [-1.77, 2.577, 16.205], [0.03, 5.91, 16.205], [1.71, 5.114, 18.183], [-0.007, 1.678, 18.147], [-1.715, 6.753, 18.113], [-3.379, 3.43, 18.22], [0.829, 7.634, 18.181], [-0.803, 4.218, 18.17], [-2.514, 9.313, 18.182], [-4.279, 5.963, 18.189], [-2.574, 5.073, 20.106], [-0.836, 8.523, 20.289], [0.882, 3.419, 20.168], [2.557, 6.724, 20.079], [-3.264, 7.595, 20.2], [-5.053, 4.227, 20.209], [-0.079, 5.985, 20.116], [-1.691, 2.545, 20.122]]}}], "notes_on_the_results": {"notes": ["in cells 1 and 2 the two interfaces together are rich in the semiconductor's anions, as the search could choose among a face's endings and add atoms; a real contact with fewer to draw on could have another barrier", "the chemical potentials given are in the middle of the range that the two crystals allow; the search could add or remove atoms at those, as if from a reservoir, and the interface energy includes what that gained; had the two crystals been their only source, with pure elements left over, the same cells would give about 1.0 J/m², or less if those elements reacted in turn"]}, "run_times": ["structure search with the learned potential PET-MAD, 2 runs (140 to 141 atoms): 870 to 937 s each on 16 vCPUs (AMD EPYC).", "r²SCAN relaxation in our DFT code, 2 runs (140 to 141 atoms): 120 to 156 s each on 16 vCPUs (AMD EPYC).", "r²SCAN single point in our DFT code (141 atoms): 2,051 s on 16 vCPUs (Intel Xeon).", "r²SCAN single point in our DFT code (140 atoms): 436 s on 16 vCPUs (Intel Xeon)."]}